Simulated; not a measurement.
{"material": "amorphous W₅₁Y₂₀Al₁₇Ta₁₂", "nominal_atomic_percent": {"Al": 17.0, "Ta": 12.0, "W": 51.0, "Y": 20.0}, "how_its_cells_were_made": "The learned potential PET-MAD-S 1.6 cooled 6 melts of about 100 atoms (starting temperature 3100 to 3800 K) at 34 to 42 K/ps, with its pressure corrected to DFT's, to 45% of their starting temperature, and then to 300 K in a few ps. VASP, in r²SCAN at one k-point, without spin, then relaxed each glass's atoms and volume at 0 K. So fast a quench leaves more disorder than a real glass has, and the composition may really crystallise or unmix.", "cell": "Number 3 of 6. One cell's values scatter about the glass's.", "atoms_in_the_cell": {"Al": 17, "Ta": 12, "W": 50, "Y": 19}, "structure": {"method": "A learned potential's quench, relaxed in r²SCAN by VASP.", "cubic_cell_side_angstrom": 12.372, "positions_angstrom": {"Al": [[2.4, 9.98, 0.57], [8.96, 1.67, 2.79], [9.85, 2.81, 10.75], [0.43, 8.42, 10.78], [10.95, 8.38, 0.12], [5.43, 8.02, 9.21], [8.52, 7.44, 12.32], [11.39, 2.87, 4.16], [0.06, 3.28, 10.3], [0.96, 7.23, 3.71], [9.29, 10.27, 0.19], [8.64, 4.44, 9.15], [8.98, 11.54, 10.14], [6.52, 2.65, 1.74], [6.62, 6.49, 1.77], [11.89, 9.38, 7.91], [1.09, 9.33, 5.91]], "Ta": [[1.37, 3.69, 5.88], [5.91, 10.27, 4.85], [6.13, 0.02, 10.29], [6.5, 2.37, 4.45], [11.66, 0.2, 3.28], [4.84, 9.98, 11.87], [1.55, 1.79, 3.71], [3.99, 3.51, 7.56], [2.0, 10.55, 9.94], [8.33, 1.47, 8.83], [11.36, 5.49, 5.11], [8.8, 5.79, 6.75]], "W": [[5.51, 7.55, 4.34], [4.47, 10.59, 9.27], [5.29, 4.7, 3.3], [5.9, 7.24, 11.62], [12.22, 0.99, 6.04], [4.01, 10.41, 2.97], [2.97, 2.96, 10.34], [5.95, 2.81, 9.48], [2.74, 1.19, 6.37], [1.09, 9.76, 2.94], [3.98, 2.26, 2.32], [10.2, 11.41, 7.74], [1.21, 2.17, 8.22], [3.32, 11.04, 6.8], [4.23, 6.35, 7.05], [9.87, 9.01, 9.89], [9.33, 11.41, 2.75], [4.83, 9.02, 6.86], [11.3, 10.74, 5.28], [0.86, 7.84, 1.11], [0.84, 11.75, 7.75], [10.86, 9.33, 2.72], [11.11, 0.98, 9.23], [3.61, 0.79, 9.06], [6.11, 5.11, 5.73], [9.45, 8.72, 7.06], [4.93, 12.33, 1.28], [8.72, 10.35, 5.06], [7.29, 9.43, 10.95], [1.26, 6.43, 6.21], [11.66, 10.99, 10.01], [1.04, 0.73, 10.53], [3.92, 3.03, 4.84], [8.12, 7.25, 9.33], [6.76, 12.3, 3.28], [2.13, 2.13, 0.41], [5.05, 1.94, 11.81], [11.19, 8.09, 5.22], [3.39, 7.89, 11.24], [1.69, 11.61, 4.75], [3.23, 8.53, 4.86], [4.01, 5.62, 9.82], [4.19, 0.31, 4.19], [7.36, 3.3, 7.07], [3.22, 12.35, 11.62], [2.17, 12.33, 1.93], [6.25, 5.39, 8.61], [1.74, 4.84, 8.45], [3.31, 5.74, 4.78], [6.91, 7.59, 6.78]], "Y": [[8.51, 7.63, 4.03], [1.48, 5.58, 11.52], [8.05, 0.66, 0.13], [6.92, 9.63, 1.82], [7.54, 4.41, 11.86], [12.12, 11.25, 0.48], [10.79, 3.36, 7.38], [7.29, 10.34, 8.06], [10.83, 6.22, 2.08], [11.42, 6.51, 8.21], [3.72, 7.58, 1.91], [11.48, 2.49, 0.97], [9.09, 0.91, 5.61], [8.52, 4.38, 3.84], [10.62, 5.78, 11.08], [4.41, 4.7, 0.37], [2.37, 8.09, 8.39], [1.62, 4.56, 2.56], [5.84, 0.62, 6.91]]}}, "density": {"method": "The volume that VASP's r²SCAN gave after the learned potential's quench.", "known_error": "Against 31 measured amorphous metals it was 3% high on average, and its root-mean-square error in a change was 9%.", "g_per_cm3": 11.8}, "resistivity": {"method": "Calculated by the Kubo–Greenwood formula, in r²SCAN without spin, by our plane-wave PAW DFT code, at 500 eV on a shifted 3×3×3 mesh. The formula's delta function is broadened to a half-width of 0.1 eV at 1/e of its height. The conductivity is averaged over the axes. The structure is VASP's relaxed one, with no thermal motion, so the temperature enters only by the Fermi function. Spin–orbit coupling, localisation beyond the cell, and a real sample's impurities, voids and surfaces are left out.", "known_error": "It narrowly missed our bar on 93 measured amorphous metals with under 40% of Mn, Fe and Co. It was about 10% low on average, and the root-mean-square error of the logarithm was 26% (32% among films), against 53% for one constant. By a split made afterwards, the 71 that are based on transition metals give 21% against 28%, with 83% of clearly different pairs in the right order, where our bar is 85%. All ten that measure over 300 µΩ cm came out at 0.4 to 0.7 of that. Only one of the 93 held nitrogen, and none was a boride or phosphide of an early transition metal.", "cautions": ["Some of these results are doubtful; see the notes after them."], "at_300_k_microohm_cm": 185.0, "at_other_broadenings_microohm_cm": {"0.05 eV": 197.0, "0.2 eV": 175.0, "0.4 eV": 168.0}, "notes_on_the_results": {"cautions": ["In this cell, the program found no broadening at which the conductivity is level at 300 K.", "Among the checked alloys that were calculated at 100 to 200 µΩ cm, one constant did as well as this method (22%), so a small difference from another such alloy may not be real."]}}, "density_of_states": {"method": "Our sums over the same levels, in r²SCAN without spin, by our plane-wave PAW DFT code, each broadened by exp(−x²/s²) with s = 0.15 eV, and counting both spins.", "known_error": "It wasn't checked against measurements. A measured Sommerfeld coefficient is larger than the bare one, by the electrons' coupling to vibrations and spins.", "at_the_fermi_level_per_ev_and_atom": 0.72}, "run_times": ["r²SCAN ground state and Kubo–Greenwood sums in our DFT code (98 atoms): 274 s on 16 vCPUs (AMD EPYC)."]}